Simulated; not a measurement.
{"formula": "NaTb(SO4)2·H2O", "space_group": "P3_121", "property": "Pockels effect", "method": {"name": "r²SCAN perturbation theory for χ⁽²⁾, the Raman tensors, the Born charges and the vibrations at Γ, in a clamped cell at 0 K and at low optical frequency", "program": "Our DFT code, with our own scripts for combining those by Veithen, Gonze and Ghosez's formula", "known_error": "In our tests of χ⁽²⁾, from which the electrons' part follows, on 17 crystals with gaps over 1.5 eV in r²SCAN, a main entry was typically 15% from the one measured with infrared light and at worst 3 times it, in NaNO₂, and small entries were far rougher."}, "notes": ["The electrons' response keeps r²SCAN's own gap, which is about 6.7 eV on its k-mesh, though a mesh can miss the band edges. The electrons' part of r doesn't rest on the vibrations, and is given for its own best directions.", "The groups that contain hydrogen are held in one orientation here. In a real crystal such groups often turn or are disordered, which can average their share of the effect away.", "The tests that give the known error had no compound of Tb.", "The remaining notes are on the crystal's structure and ground state.", "Tb is calculated as trivalent, with its 4f electrons held in the core, so their moment and levels are left out. Its PAW file is pslibrary's, regenerated with an added f projector that was set by agreement with VASP.", "Tb's filled 4f level can really lie above the anions' bands, and narrow the gap greatly.", "The gap in r²SCAN is usually too narrow, unless a real 4f level lies inside it."], "caution": "Some of these results are doubtful; see the notes after them.", "structure": {"cell": {"a": 6.848, "c": 12.687}, "sites": [["Na", "3a", 0.4733, 0, "1/3"], ["Tb", "3b", 0.4369, 0, "5/6"], ["H", "6c", 0.0425, 0.9506, 0.5432], ["S", "6c", 0.014, 0.4567, 0.4074], ["O", "3b", 0.0878, 0, "5/6"], ["O", "6c", 0.126, 0.3846, 0.9947], ["O", "6c", 0.1274, 0.6209, 0.8503], ["O", "6c", 0.1332, 0.6485, 0.3339], ["O", "6c", 0.1725, 0.414, 0.4682]], "relaxed_in": "r²SCAN", "starting_structure": "a calculated one from the Materials Project"}, "values": {"largest_r_pm_per_V": null, "largest_n3r_pm_per_V": null, "largest_n3r_over_the_permittivity_along_the_field_pm_per_V": null, "largest_electrons_part_pm_per_V": 0.0, "refractive_indices_for_light_polarised": {"across c": 1.58, "along c": 1.636}}, "ground_state": {"method": "r²SCAN", "program": "our DFT code", "energy_above_hull_meV_per_atom": 0, "magnetic_order_without_4f_moments": "none"}, "notes_on_the_results": {"notes": ["No r is given. A vibration at Γ is imaginary, at 143i cm⁻¹, so in r²SCAN the crystal would distort, unless zero-point motion or heat holds it. The ions' response is given only at a minimum. That vibration's kinetic energy is 49% O and 48% H. Moving the atoms along the vibration at 143i cm⁻¹ would lower the space group to P3_1."]}, "run_times": {"this_property": ["Our DFT code, r²SCAN DFPT Raman tensors and χ⁽²⁾ with their ground state (45 atoms, 18 k-points): 19 min on 16 vCPUs (AMD EPYC).", "Our DFT code, r²SCAN DFPT Γ-point phonons, permittivity and Born charges with their ground state (45 atoms, 36 k-points): 28 min on 16 vCPUs (AMD EPYC).", "Together these used 12 vCPU-hours."]}}